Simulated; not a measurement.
{"formula": "YScRh", "space_group": "P2_1/m", "property": "relaxed structure and formation energy", "method": {"name": "r²SCAN", "program": "dft", "known_error": "On alloys and other crystals with few anions or none in our tests, it missed measured formation enthalpies by 0.05 eV per atom and volumes by 1.5% on average. Its competing phases and elements may have used any of our builds. Put on one zero, their energies agreed within 0.13 meV per atom in nine of ten, but about one magnetic run in fifty ended in another state."}, "notes": ["The hull is built from a list of measured and predicted phases of these elements, in the same method. Most of those were relaxed by a learned potential and then loosely by DFT, which in a few left the potential's cell as it was.", "In our tests the cohesive energies of 22 transition metals missed by 0.4 eV per atom on average, and a compound carries its elements' errors in proportion.", "The states at the Fermi level are averaged over about 0.1 eV.", "The formation energy is relative to hcp Y (ferromagnetic in r²SCAN, unlike the real metal; the moments lower that metal by about 40 meV per Y atom), hcp Sc (ferromagnetic in r²SCAN, unlike the real metal; the moments lower that metal by about 40 meV per Sc atom) and fcc Rh."], "values": {"formation_energy_eV_per_atom": -0.646, "energy_above_hull_meV_per_atom": 74, "cohesive_energy_eV_per_atom": 5.18, "band_gap_eV": 0.0, "states_at_fermi_level_per_eV_per_atom": 1.05, "unenhanced_sommerfeld_coefficient_mJ_per_K2_per_mol_of_atoms": 2.46, "density_g_per_cm3": 5.8, "volume_Å3_per_atom": 22.6, "magnetic_order": "none", "dimensions_of_bonding": 3, "is_polar": false, "nearest_neighbours_Å": {"Sc–Rh": 2.6, "Y–Rh": 2.83}, "neighbours": {"Y": "5 Rh (1 at 2.83, 2 at 3.06 and 2 at 3.46 Å), 4 Sc (2 at 3.35, 1 at 3.39 and 1 at 3.55 Å) and 4 Y (2 at 3.58 and 2 at 3.68 Å)", "Sc": "4 Rh (2 at 2.60, 1 at 2.76 and 1 at 3.02 Å), 4 Sc (2 at 3.11 and 2 at 3.12 Å) and 4 Y (2 at 3.35, 1 at 3.39 and 1 at 3.55 Å) [distorted cuboctahedron]", "Rh": "4 Sc (2 at 2.60, 1 at 2.76 and 1 at 3.02 Å) and 5 Y (1 at 2.83, 2 at 3.06 and 2 at 3.46 Å)"}, "lowest_mixture_of_other_formulas": [{"formula": "ScRh", "space_group": "Pm-3m", "share_of_atoms": 0.667, "formation_energy_eV_per_atom": -1.075, "structure_is_from": "the Materials Project"}, {"formula": "Y", "share_of_atoms": 0.333}], "energy_above_that_mixture_meV_per_atom": 70}, "structure": {"cell": {"a": 4.691, "b": 4.095, "c": 7.062, "beta": 91.32}, "sites": [["Y", "2e", 0.2371, 0.25, 0.368], ["Sc", "2e", 0.75, 0.25, 0.0067], ["Rh", "2e", 0.2077, 0.25, 0.7676]], "relaxed_in": "r²SCAN", "before_relaxation": {"source": "a calculated one from the Alexandria database", "space_group": "P2_1/m", "cell": {"a": 4.621, "b": 4.096, "c": 7.183, "beta": 90.91}, "sites": [["Y", "2e", 0.2395, 0.25, 0.3656], ["Sc", "2e", 0.7502, 0.25, 0.0057], ["Rh", "2e", 0.2157, 0.25, 0.7639]]}}, "notes_on_the_results": {"notes": ["DFT reaches this structure both by itself and after a learned potential has taken the relaxation's first steps. No distortion of lower symmetry was looked for, except any that an order of spins or orbitals brings, so the crystal may be unstable against one.", "The crystal lies 74 meV per atom above another structure of this formula, one built by analogy with a form of TbRhSb, in space group Pnma. That structure has a formation energy of −0.720 eV per atom and 22.1 Å³ per atom, and is listed with 12 atoms in its primitive cell. On its own mesh of k-points, that structure's gap is zero in r²SCAN.", "No lower state came from starting with parallel or opposed spins."]}, "run_times": {"relaxation_and_ground_state": ["The learned potential PET-MAD, first guess at the structure, which DFT may not use (6 atoms): 9 s on 4 vCPUs (AMD EPYC).", "r²SCAN single point, 17 runs (6 atoms): from 8 s (252 k-points, light settings) to 62 s (252 k-points, spin-polarised, light settings) on 4 vCPUs (Intel Xeon), summing to 7.5 min.", "r²SCAN single point, 4 runs (12 atoms, spin-polarised, light settings): from 14 s to 41 s (both of those: 120 k-points) on 16 vCPUs (Intel Xeon), summing to 1.9 min.", "r²SCAN relaxation, 3 runs (6 atoms): from 14 s (120 k-points, spin-polarised, 5 steps) to 22 s (280 k-points, 9 steps) on 16 vCPUs (Intel Xeon), summing to 51 s.", "r²SCAN single point with band energies (6 atoms, 336 k-points, bands at 452 k-points): 9 s on 16 vCPUs (Intel Xeon).", "Together these used 78 vCPU-minutes."]}}